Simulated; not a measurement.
{"formula": "TlH2Br3", "space_group": "C2/c", "property": "refractive index and optical absorption", "method": {"name": "r²SCAN+rVV10 by independent particles, moved to HSE06's gap, without excitons, local fields, phonons or spin–orbit coupling", "program": "dft", "known_error": "In our tests on 54 crystals with direct gaps over 1.2 eV, it missed the refractive index measured below the gap by 3% on average, while Abbe numbers were about a quarter too high, and absorption near the edge was often only half the measured."}, "notes": ["If p, d or f levels of Tl form a band edge, spin–orbit coupling mixes them, which can shrink the spread between polarisations.", "The onsets share the error of HSE06's gap. In our tests on ten halides of Tl or Pb, HSE06 without spin–orbit coupling missed the measured gap by 0.3 eV on average, either way.", "In our tests on five halides of Tl or Pb, HSE06's gap with the coupling was 0.4 to 1.0 eV narrower than the measured one.", "Coordinates of k are in the reciprocal axes of the conventional cell.", "The remaining notes are on the crystal's structure and ground state.", "Without spin–orbit coupling, the gap in r²SCAN+rVV10 of a halide of Tl or Pb is typically about 10% too narrow.", "With spin–orbit coupling a gap in r²SCAN+rVV10 is usually too narrow, so it needn't be nearer the real one than the gap without."], "caution": "Some of these results are doubtful; see the notes after them.", "values": {"refractive_index_at_long_wavelengths": 2.02, "electronic_permittivity": 4.1, "refractive_index_at_589_nm": 2.09, "refractive_index_at_589_nm_by_polarisation": {"perpendicular to the ab plane": 1.91, "along a": 2.15, "along b": 2.21}, "birefringence_at_long_wavelengths": 0.266, "birefringence_at_589_nm": 0.294, "abbe_number": 21, "onset_of_direct_absorption_at_1_per_μm_eV": 4.78, "onset_above_band_gap_eV": 0.09, "onset_of_direct_absorption_at_10_per_μm_eV": 4.99, "direct_absorption_at_589_nm_per_μm": 0, "efficiency_of_an_ideal_solar_cell_0.5_μm_thick_by_direct_absorption_percent": 0.0}, "structure": {"cell": {"a": 11.077, "b": 8.351, "c": 7.578, "beta": 123.63}, "sites": [["Tl", "4e", 0, 0.1667, 0.25], ["H", "8f", 0.1296, 0.3901, 0.7732], ["Br", "4e", 0, 0.7805, 0.25], ["Br", "8f", 0.2156, 0.4751, 0.2543]], "relaxed_in": "r²SCAN+rVV10", "starting_structure": "a calculated one from the Alexandria database"}, "ground_state": {"method": "r²SCAN+rVV10", "program": "dft", "energy_above_hull_meV_per_atom": 21, "magnetic_order": "none"}, "notes_on_the_results": {"notes": ["Every transition is moved up by 0.51 eV, which makes the least direct gap 4.78 eV, as in HSE06. The band gap in HSE06 is 4.69 eV, and without phonons nothing is absorbed between the two.", "The transition across r²SCAN+rVV10's least direct gap, at the zone-boundary point k = (1, 0, 0), is allowed: its Kane energy 2|p|²/m is 2.00 eV, as a mean over polarisations.", "Some polarisation reaches 1 per μm at 4.78 eV, and at 4.87 eV all of them do, a spread of 0.10 eV. The first polarisation lies nearly perpendicular to the bc plane and the last along c, 80° apart.", "Up to 12 eV, the mean ε₂, smoothed by 0.1 eV, has peaks of 8.9 at 6.1 eV and 3.5 at 10.0 eV.", "Spin–orbit coupling, which is left out, narrows the least direct gap by 0.33 eV, and may move the onsets by as much.", "The remaining notes are on the crystal's structure and ground state.", "The crystal's relaxation moved far from the starting structure."]}, "run_times": {"this_property": ["HSE06 single point with band energies (12 atoms, 18 k-points, bands at 4 k-points): 9 s on 16 vCPUs (AMD EPYC).", "r²SCAN+rVV10 single point with independent-particle optics (12 atoms, 60 k-points, 90 bands, k·p interpolation between the k-points): 32 s on 4 vCPUs (AMD EPYC).", "r²SCAN+rVV10 single point with independent-particle optics (12 atoms, 60 k-points, 1 k-point for the optics, 28 empty bands): 18 s on 4 vCPUs (AMD EPYC).", "Together these used 5.7 vCPU-minutes."]}}